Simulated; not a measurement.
{"formula": "Ca3LaPt8", "space_group": "P3m1", "property": "Bader charges", "method": {"name": "r²SCAN, with Bader's analysis of the density", "program": "our DFT code", "known_error": "In our tests on over 100 crystals, our DFT code's and VASP's mean charges of an element differed by 0.01 e in the median, and by about 0.3 e at most, in perchlorates, where our DFT code's match a calculation with all the electrons."}, "notes": ["Sites are numbered by element in the order of the structure's list, and are given only where an element's atoms differ by 0.05 e or more.", "A Bader charge is not an oxidation state: in a salt it's usually smaller, and in an alloy it also counts how the atoms share the space.", "Our own script averages the atoms' charges, and gives any maximum of the density on a bond between two like atoms of a non-metal or metalloid to those atoms.", "Electrons between the atoms, as in an electride, count as an atom's unless the density has a maximum there.", "The values leave out spin–orbit coupling."], "caution": "The crystal's structure or ground state is in some doubt; see the notes after the results.", "structure": {"cell": {"a": 5.437, "c": 8.971}, "sites": [["Ca", "1a", 0, 0, 0], ["Ca", "1a", 0, 0, 0.3624], ["Ca", "1b", "1/3", "2/3", 0.48], ["La", "1b", "1/3", "2/3", 0.8544], ["Pt", "1c", "2/3", "1/3", 0.4242], ["Pt", "1c", "2/3", "1/3", 0.9256], ["Pt", "3d", 0.4982, 0.5018, 0.1757], ["Pt", "3d", 0.8354, 0.1646, 0.6731]], "relaxed_in": "r²SCAN", "starting_structure": "a calculated one from the Alexandria database"}, "values": {"mean_charges_e": {"Ca": 1.41, "La": 1.59, "Pt": -0.73}, "charges_of_unlike_sites_e": {"Pt1": -0.69, "Pt2": -0.68, "Pt3": -0.75, "Pt4": -0.74}, "mean_basin_volumes_Å3": {"Ca": 12.8, "La": 19.8, "Pt": 21.4}}, "ground_state": {"method": "r²SCAN", "program": "our DFT code", "energy_above_hull_meV_per_atom": 66, "magnetic_order": "none"}, "notes_on_the_results": {"notes": ["The remaining notes are on the crystal's structure and ground state.", "Another structure of this formula, one built by analogy with a form of Ca₃LaPd₈, in space group R3m, lies 63 meV per atom below the crystal."]}, "run_times": {"this_property": ["Our DFT code, r²SCAN single point with Bader charges (12 atoms, 450 k-points): 87 s on 4 vCPUs (Intel Xeon)."]}}